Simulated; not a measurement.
{"material": "amorphous Hf₂Si₂O₅N₂", "defect": "interstitial Ag", "method": "These results are calculated by density functional theory, in the hybrid HSE06 unless a key names another functional. The film is modelled by 6 periodic cells, with no surface, which were chosen from 12 for a low energy, a wide gap and few dangling bonds. First the learned potential PET-MAD-S 1.6 quenched them from the melt at about 70 K/ps, with springs to keep hot anions from pairing. r²SCAN then aged each by keeping whichever of over 100 local disturbances lowered it, and r²SCAN+rVV10 relaxed it to zero stress. Plain r²SCAN then relaxed its atoms once more. Each site is a random hollow of a cell. The film only relaxes about the defect, and isn't melted or annealed with it, so an impurity that was there during growth may be bonded otherwise. The search can move the defect by a bond or more, and to another place at each charge. Our plane-wave PAW DFT code relaxed each charge at fixed volume and spin, first in r²SCAN (500 eV) from distorted starts and from the neighbouring charges' structures, and then in HSE06 (450 eV) from the best of those, and at some sites also from the bond that two holes make in the cell with nothing added, at Γ. Spin–orbit coupling and zero-point motion are left out. Charged cells have Kumagai and Oba's correction, and vertical levels that of Gake et al., both in our own code, with the film's dielectric constants from perturbation theory in r²SCAN, at Γ in one to three of its cells. A carrier that is trapped away from the defect gets a point charge of its own, even in a neutral cell. Where such a neutral has one pair and no spin, the defect's point charge is shifted by the dipole of the ions' moves. With a distant carrier the correction is rough, and can be off by more than the error stated below.", "known_error": "In our tests, mostly on vacancies, H and main-group guests in oxides and nitrides, a site's thermodynamic level in HSE06 moved by 0.05 eV in VASP at the same structures (root mean square), by 0.2 in a cell four times as large, and by 0.2 with 60% more starts, which moved a mean of six sites by 0.1. Most hardly moved, and a few by 1 eV or more. Those starts moved HSE06's vertical levels by 0.4 eV, and formation energies in both HSE06 and r²SCAN by 0.2, apart from two sites in Si₃N₄. Where we compared them, HSE06's gaps of such cells lay from about 1.5 eV under measured ones (SiO₂ and AlN) to about 1 over (Nb₂O₅), so whether a level near an edge is in a real film's gap isn't settled.", "check_against_measurements": "We found no measured level of an identified defect in an amorphous nitride. In HSE06, eleven vertical levels in amorphous oxides were 0.9 eV from measured absorption, photoemission and detrapping energies (root mean square), which misses our bar of 0.6, though an absorption also has the attraction that these leave out. The error in a change was 1.2 eV, against 2.1 for predicting none. HSE06's thermodynamic levels in two silicate glasses failed against redox potentials in melts: under 80% of pairs were in order, and changes were worse than predicting none. A melt compensates each charge and these cells don't, and the errors follow the defect's charge, by about 1 eV for each unit.", "definitions": "A level is the Fermi level at which two relaxed charges are equal in energy, whatever barrier lies between them. A vertical level keeps the atoms of its first charge, and has no attraction between electron and hole. Each method's edges are its own highest filled and lowest empty levels of the same cell with nothing added. They can be tail states, and they and the film's own traps can lie on the miscoordinated atoms that a fast quench leaves. U is the level at which a charge gains an electron less that at which it loses one. It is given only at sites where every carrier is on or beside the defect, and the spin on the Ag changes in both steps with no bond between anions made or broken, so its mean needn't be the difference of the mean levels. A carrier counts as spread if under about half of it lies in a sphere of 15 atoms' volume. So small a cell can't hold a shallow, hydrogen-like state. A state with no unpaired electron is spin-restricted. Some vertical levels' final states were also tried with two unpaired electrons, of parallel or opposed spins, and the lowest that is on or beside the defect counts. Each method has its own state of each charge, which is the lowest that it found before any correction, except that one with a spread carrier has to be 0.7 eV lower to count, and one with a carrier trapped elsewhere 0.5 eV. Charges that weren't tried can be lower, as the film itself can trap further carriers. A bond is any contact within 0.45 Å of the covalent radii's sum that no third atom bridges at over 80°. But two cations, or two anions, that have two N or O neighbours in common count as bonded only if they share a filled orbital near the gap. Formation energies have the Fermi level at the method's own valence edge, and exchange atoms with fcc Ag. They leave out what the glass itself gained, where undoing the defect shows a gain. If the Ag held all the change, its formal valence would be the charge.", "charges_tried": ["+3", "+2", "+1", "0", "−1"], "sites": 6, "levels": [{"charges": "+3/+2", "above_valence_edge_in_hse06_ev": null, "below_conduction_edge_in_hse06_ev": null, "above_valence_edge_by_site_in_hse06_ev": [0.23, -0.06, 0.28, -0.15, null, 0.92], "above_valence_edge_where_all_carriers_are_on_or_beside_the_defect_in_hse06_ev": {"mean": -0.06, "sites": 1}, "above_valence_edge_in_r2scan_ev": null, "notes_on_hse06": ["At 3 of the 6 sites a carrier lies mainly on the film's atoms beyond the defect's first neighbours at charge +3 and +2, in a trap that the film has anyway or that the defect made.", "At 2 of the 6 sites it lies below the valence edge, so charge +3 is at best metastable.", "At 1 of the 6 sites there is no value, as our model of point charges can't reliably place the carriers of charge +3.", "At 1 of the 6 sites a carrier lies mainly on the film's atoms beyond the defect's first neighbours at charge +3, in a trap that the film has anyway or that the defect made."]}, {"charges": "+2/+1", "above_valence_edge_in_hse06_ev": {"mean": 0.58, "standard_deviation": 0.19, "sites": 6}, "below_conduction_edge_in_hse06_ev": {"mean": 3.81, "standard_deviation": 0.29, "sites": 6}, "above_valence_edge_by_site_in_hse06_ev": [0.63, 0.52, 0.77, 0.81, 0.39, 0.36], "above_valence_edge_where_all_carriers_are_on_or_beside_the_defect_in_hse06_ev": {"mean": 0.44, "standard_deviation": 0.11, "sites": 2}, "above_valence_edge_in_r2scan_ev": {"mean": 0.05, "standard_deviation": 0.14, "sites": 6}, "notes_on_hse06": ["At 4 of the 6 sites a carrier lies mainly on the film's atoms beyond the defect's first neighbours at charge +2, in a trap that the film has anyway or that the defect made.", "At 2 of the 6 sites the spin changes on the atoms beside the Ag, and hardly on the Ag itself."]}, {"charges": "+1/0", "above_valence_edge_in_hse06_ev": {"mean": 3.37, "standard_deviation": 0.35, "sites": 6}, "below_conduction_edge_in_hse06_ev": {"mean": 1.02, "standard_deviation": 0.44, "sites": 6}, "above_valence_edge_by_site_in_hse06_ev": [2.94, 3.0, 3.57, 3.36, 3.45, 3.87], "above_valence_edge_in_r2scan_ev": {"mean": 2.66, "standard_deviation": 0.32, "sites": 6}}, {"charges": "0/−1", "above_valence_edge_in_hse06_ev": {"mean": 3.36, "standard_deviation": 0.41, "sites": 6}, "below_conduction_edge_in_hse06_ev": {"mean": 1.02, "standard_deviation": 0.49, "sites": 6}, "above_valence_edge_by_site_in_hse06_ev": [3.16, 3.36, 2.96, 3.22, 3.34, 4.14], "above_valence_edge_in_r2scan_ev": {"mean": 2.65, "standard_deviation": 0.39, "sites": 6}}, {"charges": "+3/+1", "above_valence_edge_in_hse06_ev": null, "below_conduction_edge_in_hse06_ev": null, "above_valence_edge_by_site_in_hse06_ev": [0.43, 0.23, 0.53, 0.33, null, 0.64], "above_valence_edge_where_all_carriers_are_on_or_beside_the_defect_in_hse06_ev": {"mean": 0.23, "sites": 1}, "above_valence_edge_in_r2scan_ev": null, "notes_on_hse06": ["At 4 of the 6 sites a carrier lies mainly on the film's atoms beyond the defect's first neighbours at charge +3, in a trap that the film has anyway or that the defect made.", "At 1 of the 6 sites there is no value, as our model of point charges can't reliably place the carriers of charge +3."]}, {"charges": "+1/−1", "above_valence_edge_in_hse06_ev": {"mean": 3.36, "standard_deviation": 0.34, "sites": 6}, "below_conduction_edge_in_hse06_ev": {"mean": 1.02, "standard_deviation": 0.43, "sites": 6}, "above_valence_edge_by_site_in_hse06_ev": [3.05, 3.18, 3.27, 3.29, 3.4, 4.01], "above_valence_edge_in_r2scan_ev": {"mean": 2.65, "standard_deviation": 0.31, "sites": 6}}], "vertical_levels": [{"from_charge": "+3", "to_charge": "+2", "above_valence_edge_in_hse06_ev": {"mean": 1.12, "sites": 1}, "below_conduction_edge_in_hse06_ev": {"mean": 3.05, "sites": 1}, "above_valence_edge_by_site_in_hse06_ev": [null, 1.12, null, null, null, null], "notes_on_hse06": ["At 5 of the 6 sites there is no value, as a carrier lay away from the defect, the orbital nearest the gap wasn't the defect's, the changed state wasn't found on it, a calculation failed, or a relaxed state is in doubt. Any mean leaves such sites out."]}, {"from_charge": "+2", "to_charge": "+3", "above_valence_edge_in_hse06_ev": {"mean": -1.0, "standard_deviation": 0.04, "sites": 2}, "below_conduction_edge_in_hse06_ev": {"mean": 5.22, "standard_deviation": 0.03, "sites": 2}, "above_valence_edge_by_site_in_hse06_ev": [null, -1.02, null, null, null, -0.97], "notes_on_hse06": ["At 4 of the 6 sites there is no value, as a carrier lay away from the defect, the orbital nearest the gap wasn't the defect's, the changed state wasn't found on it, a calculation failed, or a relaxed state is in doubt. Any mean leaves such sites out.", "At 2 of the 6 sites it lies within the valence band."]}, {"from_charge": "+2", "to_charge": "+1", "above_valence_edge_in_hse06_ev": {"mean": 1.75, "standard_deviation": 0.27, "sites": 2}, "below_conduction_edge_in_hse06_ev": {"mean": 2.47, "standard_deviation": 0.34, "sites": 2}, "above_valence_edge_by_site_in_hse06_ev": [null, 1.94, null, null, null, 1.56], "notes_on_hse06": ["At 4 of the 6 sites there is no value, as a carrier lay away from the defect, the orbital nearest the gap wasn't the defect's, the changed state wasn't found on it, or a calculation failed. Any mean leaves such sites out."]}, {"from_charge": "+1", "to_charge": "+2", "above_valence_edge_in_hse06_ev": {"mean": -0.46, "sites": 1}, "below_conduction_edge_in_hse06_ev": {"mean": 4.73, "sites": 1}, "above_valence_edge_by_site_in_hse06_ev": [null, null, null, null, null, -0.46], "notes_on_hse06": ["At 5 of the 6 sites there is no value, as a carrier lay away from the defect, the orbital nearest the gap wasn't the defect's, the changed state wasn't found on it, or a calculation failed. Any mean leaves such sites out.", "At 1 of the 6 sites it lies within the valence band."]}, {"from_charge": "+1", "to_charge": "0", "above_valence_edge_in_hse06_ev": {"mean": 3.95, "sites": 1}, "below_conduction_edge_in_hse06_ev": {"mean": 0.68, "sites": 1}, "above_valence_edge_by_site_in_hse06_ev": [3.95, null, null, null, null, null], "notes_on_hse06": ["At 5 of the 6 sites there is no value, as a carrier lay away from the defect, the orbital nearest the gap wasn't the defect's, the changed state wasn't found on it, or a calculation failed. Any mean leaves such sites out."]}, {"from_charge": "0", "to_charge": "+1", "above_valence_edge_in_hse06_ev": {"mean": 2.07, "standard_deviation": 0.39, "sites": 6}, "below_conduction_edge_in_hse06_ev": {"mean": 2.31, "standard_deviation": 0.48, "sites": 6}, "above_valence_edge_by_site_in_hse06_ev": [1.81, 1.88, 1.88, 1.99, 2.02, 2.85]}, {"from_charge": "0", "to_charge": "−1", "above_valence_edge_in_hse06_ev": {"mean": 4.18, "standard_deviation": 0.09, "sites": 5}, "below_conduction_edge_in_hse06_ev": {"mean": 0.23, "standard_deviation": 0.22, "sites": 5}, "above_valence_edge_by_site_in_hse06_ev": [4.16, 4.23, 4.04, 4.24, 4.22, null], "notes_on_hse06": ["At 1 of the 6 sites it lies within the conduction band.", "At 1 of the 6 sites there is no value, as a carrier lay away from the defect, the orbital nearest the gap wasn't the defect's, the changed state wasn't found on it, or a calculation failed. Any mean leaves such sites out."]}, {"from_charge": "−1", "to_charge": "0", "above_valence_edge_in_hse06_ev": {"mean": 2.2, "standard_deviation": 0.51, "sites": 6}, "below_conduction_edge_in_hse06_ev": {"mean": 2.19, "standard_deviation": 0.58, "sites": 6}, "above_valence_edge_by_site_in_hse06_ev": [1.86, 2.45, 1.51, 2.02, 2.41, 2.95]}], "u_by_charge_in_hse06_ev": {"0": {"mean": 0.0, "standard_deviation": 0.37, "sites": 6}}, "states_in_hse06": [{"charge": "+3", "sites_by_where_its_carriers_lie": {"some trapped elsewhere in the film": 5, "on or beside the defect": 1}, "sites_where_it_is_the_lowest_of_the_charges_tried_somewhere_in_the_gap": 3, "sites_where_the_lowest_charge_is_unknown_as_one_has_no_energy": 1, "sites_by_unpaired_electrons": {"0": 4, "2": 2}, "sites_by_element_with_most_spin": {"N": 2}, "sites_with_a_new_bond_between_anions": {"N–N": 4}, "the_guests_spin_and_bonds_are_of": "the 1 of these sites with no carrier elsewhere", "spin_on_the_added_Ag_where_the_state_has_unpaired_electrons": {"mean": 0.36, "sites": 1}, "bonds_of_the_added_Ag": {"N": {"mean_number": 3.0, "mean_length_angstrom": 2.26}, "O": {"mean_number": 1.0, "mean_length_angstrom": 2.24}}, "formation_energy_in_r2scan_ev": null}, {"charge": "+2", "sites_by_where_its_carriers_lie": {"some trapped elsewhere in the film": 4, "on or beside the defect": 2}, "sites_where_it_is_the_lowest_of_the_charges_tried_somewhere_in_the_gap": 4, "sites_where_the_lowest_charge_is_unknown_as_one_has_no_energy": 1, "sites_by_unpaired_electrons": {"1": 6}, "sites_by_element_with_most_spin": {"N": 6}, "the_guests_spin_and_bonds_are_of": "the 2 of these sites with no carrier elsewhere", "spin_on_the_added_Ag_where_the_state_has_unpaired_electrons": {"mean": 0.03, "standard_deviation": 0.02, "sites": 2}, "bonds_of_the_added_Ag": {"N": {"mean_number": 1.5, "mean_length_angstrom": 2.42}, "O": {"mean_number": 1.0, "mean_length_angstrom": 2.47}}, "formation_energy_in_r2scan_ev": {"mean": -0.4, "standard_deviation": 0.42, "sites": 6}}, {"charge": "+1", "sites_by_where_its_carriers_lie": {"on or beside the defect": 6}, "sites_where_it_is_the_lowest_of_the_charges_tried_somewhere_in_the_gap": 5, "sites_where_the_lowest_charge_is_unknown_as_one_has_no_energy": 1, "sites_by_unpaired_electrons": {"0": 6}, "bonds_of_the_added_Ag": {"O": {"mean_number": 2.3, "mean_length_angstrom": 2.4}, "N": {"mean_number": 0.3, "mean_length_angstrom": 2.39}, "Hf": {"mean_number": 0.2, "mean_length_angstrom": 3.05}}, "formation_energy_in_r2scan_ev": {"mean": -0.36, "standard_deviation": 0.47, "sites": 6}}, {"charge": "0", "sites_by_where_its_carriers_lie": {"on or beside the defect": 6}, "sites_where_it_is_the_lowest_of_the_charges_tried_somewhere_in_the_gap": 3, "sites_where_the_lowest_charge_is_unknown_as_one_has_no_energy": 1, "sites_by_unpaired_electrons": {"1": 6}, "sites_by_element_with_most_spin": {"Ag": 6}, "spin_on_the_added_Ag_where_the_state_has_unpaired_electrons": {"mean": 0.41, "standard_deviation": 0.08, "sites": 6}, "bonds_of_the_added_Ag": {"O": {"mean_number": 1.2, "mean_length_angstrom": 2.48}, "Hf": {"mean_number": 0.7, "mean_length_angstrom": 3.08}, "N": {"mean_number": 0.3, "mean_length_angstrom": 2.44}, "Si": {"mean_number": 0.2, "mean_length_angstrom": 2.82}}, "formation_energy_in_r2scan_ev": {"mean": 2.3, "standard_deviation": 0.4, "sites": 6}}, {"charge": "−1", "sites_by_where_its_carriers_lie": {"on or beside the defect": 6}, "sites_where_it_is_the_lowest_of_the_charges_tried_somewhere_in_the_gap": 5, "sites_where_the_lowest_charge_is_unknown_as_one_has_no_energy": 1, "sites_by_unpaired_electrons": {"0": 6}, "bonds_of_the_added_Ag": {"Hf": {"mean_number": 1.3, "mean_length_angstrom": 2.93}, "O": {"mean_number": 0.5, "mean_length_angstrom": 2.5}, "Si": {"mean_number": 0.5, "mean_length_angstrom": 2.53}}, "formation_energy_in_r2scan_ev": {"mean": 4.95, "standard_deviation": 0.58, "sites": 6}}], "film": {"cells": 6, "atoms_in_a_cell": {"Hf": 20, "N": 20, "O": 50, "Si": 20}, "atoms_of_all_its_cells_by_number_of_bonds_in_r2scan": {"Hf": {"4": 2, "5": 24, "6": 61, "7": 29, "8": 3, "9": 1}, "N": {"3": 69, "4": 50, "5": 1}, "O": {"2": 114, "3": 172, "4": 14}, "Si": {"4": 116, "5": 4}}, "density_in_r2scan_rvv10_g_per_cm3": 6.23, "static_dielectric_constant_in_r2scan": 11.96, "electronic_dielectric_constant_in_r2scan": 3.82, "gap_in_hse06_ev": 4.39, "gap_in_r2scan_ev": 3.43, "cells_found_to_trap_one_hole_stably_with_nothing_added_in_hse06": "6 of 6", "level_of_that_hole_above_valence_edge_in_hse06_ev": {"mean": 0.72, "standard_deviation": 0.17, "sites": 6}, "cells_found_to_trap_one_electron_stably_with_nothing_added_in_hse06": "6 of 6", "level_of_that_electron_above_valence_edge_in_hse06_ev": {"mean": 3.81, "standard_deviation": 0.25, "sites": 6}}, "run_times": ["a batch of r²SCAN relaxations in our DFT code, 141 runs (110 to 111 atoms): 11 to 822 s each on 16 vCPUs (AMD EPYC, Intel Xeon).", "a batch of HSE06 relaxations in our DFT code, 46 runs (110 to 111 atoms): 49 to 649 s each on 16 vCPUs (AMD EPYC).", "a batch of HSE06 single points in our DFT code, 6 runs (111 atoms): 161 to 525 s each on 16 vCPUs (AMD EPYC).", "a further r²SCAN relaxation in our DFT code, 6 runs (111 atoms): 103 to 378 s each on 4 vCPUs (Intel Xeon).", "a further HSE06 relaxation in our DFT code, 4 runs (111 atoms): 65 to 172 s each on 16 vCPUs (Intel Xeon).", "a further r²SCAN relaxation in our DFT code, 2 runs (111 atoms): 40 to 122 s each on 16 vCPUs (Intel Xeon).", "a further HSE06 single point in our DFT code, with no result, 2 runs (111 atoms): 2 to 598 s each on 8 vCPUs (Intel Xeon).", "a further HSE06 single point in our DFT code (111 atoms): 194 s on 8 vCPUs (Intel Xeon)."]}